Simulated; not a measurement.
{"formula": "KHgCrF6", "space_group": "P-31c", "property": "orbital make-up of the electronic states", "method": {"name": "r²SCAN+U (U = 1 eV on Cr), with Löwdin's projections of the states", "program": "our DFT code", "known_error": "In our tests on eleven compounds of Cr to Ni, VASP's U, which acts on other orbitals than our DFT code's, gave the d states 1 to 9 points more of the valence edge, in one made the lowest empty state another band's, and moved the d states' centre up by up to 0.4 eV and the anion's p down by up to 0.6 in the five where those were compared, while another choice of orbitals often changes a share by 10 to 60% of itself."}, "notes": ["Our DFT code projects the states on free atoms' orbitals, made orthogonal by Löwdin's method, and our own script averages over energy, so counts and shares are approximate.", "A shell's centre is the mean energy of the middle 80% of its filled states, over all its element's atoms, and its marks are the means around their 10% and 90% points. Its count includes its share of the bonds, so a formally empty shell has one too.", "What a shell has below the lowest energy that is counted, as in the 2s bands of N, O and F, is left out, so its count can be short.", "Energies are from the valence-band top, and states are counted down to −12 eV, or −17 for K 3p and Hg 5d. A shell may have gaps between its marks, so its centre is a mean and needn't be a level. Weight in a distant band can pull a mark far out, and the centre too.", "The U lowers the filled states of the shell that it acts on and raises the empty ones, so these figures depend on its size.", "The shares of the highest filled and the lowest empty state are means over any states that are degenerate with them. Those within 0.3 eV can differ, since a flatter band nearby can outweigh that state.", "These states are calculated without spin–orbit coupling, which would split Hg 5d.", "The remaining notes are on the crystal's structure and ground state.", "In our tests on five chlorides and bromides, the gap in r²SCAN with a U was up to 1.5 eV too narrow. We have tested no fluoride, whose gap may be several eV too narrow.", "r²SCAN+U can choose the wrong magnetic order, or give one to a crystal that really has none."], "caution": "Some of these results are doubtful; see the notes after them.", "structure": {"cell": {"a": 5.745, "c": 10.56}, "sites": [["K", "2b", 0, 0, 0], ["Hg", "2c", "1/3", "2/3", 0.25], ["Cr", "2d", "2/3", "1/3", 0.25], ["F", "12i", 0.0514, 0.396, 0.6485]], "relaxed_in": "r²SCAN+U (U = 1 eV on Cr)", "starting_structure": "a calculated one from the Alexandria database"}, "values": {"filled_shells": {"K 3p": {"electrons_per_atom": 6.0, "centre_eV": -10.93, "lower_mark_eV": -11.0, "upper_mark_eV": -10.9}, "Hg 5d": {"electrons_per_atom": 9.9, "centre_eV": -4.81, "lower_mark_eV": -5.9, "upper_mark_eV": -2.0}, "Cr 3d": {"electrons_per_atom": 3.8, "centre_eV": -1.9, "lower_mark_eV": -5.1, "upper_mark_eV": 0.0}, "F 2p": {"electrons_per_atom": 5.7, "centre_eV": -3.48, "lower_mark_eV": -5.3, "upper_mark_eV": -2.0}}, "shares_within_0.3_eV_of_the_valence_band_top_percent": {"Cr 3d": 68, "F 2p": 26, "Hg 5d": 1, "the rest": 5}, "shares_within_0.3_eV_of_the_conduction_band_bottom_percent": {"F 2p": 17, "Cr 3d": 3, "the rest": 80}, "shares_of_the_highest_filled_state_percent": {"Cr 3d": 67, "F 2p": 29, "Hg 5d": 1, "the rest": 3}, "shares_of_the_lowest_empty_state_percent": {"F 2p": 15, "Cr 3d": 2, "the rest": 82}}, "ground_state": {"method": "r²SCAN+U", "program": "our DFT code", "energy_above_hull_meV_per_atom": 22, "magnetic_order": "antiferromagnetic"}, "notes_on_the_results": {"notes": ["The highest energy at which K 3p holds most of the states is −10.91 eV, and the next band begins 4.90 eV above that.", "The rest of the states lies in shells that aren't named, such as most elements' outer s, or in no orbital, as between the atoms. At the conduction-band bottom it is so large that the named shells are a poor description. Most metals' empty p shells aren't projected on, so their neighbours' counts and shares take in part of that weight."]}, "run_times": {"this_property": ["Our DFT code, r²SCAN+U single point with density of states (36 atoms, 45 k-points, 360-point k-mesh for the density of states, spin-polarised): 2.0 min on 16 vCPUs (AMD EPYC)."]}}